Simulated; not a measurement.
{"title": "A matched pair for the selective deposition of Mo: MoO₂Cl₂, with SiMe₂(NMe₂)₂ as the inhibitor, on Mo(110) and on SiO₂", "precursor": "MoO₂Cl₂ [dichlorodioxomolybdenum]", "inhibitor": "SiMe₂(NMe₂)₂ [bis(dimethylamino)dimethylsilane]", "co-reactant": "H₂ [hydrogen]", "series": ["Selective deposition: each precursor, after SiMe₂(NMe₂)₂ [bis(dimethylamino)dimethylsilane], on two surfaces. The first is bare Mo(110), and the second is amorphous SiO₂ with 4.1 OH per nm²", "Selective deposition: MoO₂Cl₂ [dichlorodioxomolybdenum], after each inhibitor, on two surfaces. The first is bare Mo(110), and the second is amorphous SiO₂ with 4.1 OH per nm²", "Selective deposition: MoO₂Cl₂ [dichlorodioxomolybdenum], after SiMe₂(NMe₂)₂ [bis(dimethylamino)dimethylsilane], on two surfaces. The first is bare Mo(110), and the second is each member in turn"], "method": "Plane-wave PAW DFT, on periodic slabs. Learned potentials quenched any glass and proposed the poses and paths, and r²SCAN+rVV10 refined the lowest, so it gives the structures, bond lengths and charges. The other functionals' energies are single points on those structures, with hybrids only where the slab has a gap. A lower pose or path may exist, and only a few sorts of first reaction were searched. On a layer those were up to three sorts at what is left of the surface, and one attack on the inhibitor.", "known_errors": "Such calculations failed our test of whether they predict a measured selectivity. A kinetic rule, which we fixed beforehand, turned their energies into a call of growth on one surface, on the other, or with no selectivity. It was right for 22 of 50 published cases (44%), where always saying “no selectivity” is right for 25. Of the 25 selective cases it got 6 and had 3 backwards, and it called 9 of the other 25 selective. Where all the functionals agreed it was right for 19 of 38. On 24 further cases it got 11, as does that same guess. This tests the slabs, the energies and that rule together, and says nothing of any one energy's accuracy. The simpler comparisons of rates that are given here weren't tested themselves, and neither they nor the methods' agreement should be read as a forecast of whether or where a film grows. Each surface is one small, ideal patch, which is taken to stay as it is. A rate is that of the most reactive site that was found, however scarce, so a face with few such sites can seem as reactive as one with many. Steps, grain boundaries, dirt, later reactions, the precursor's decomposition in the gas and the growth of nuclei are left out, so a ratio of first steps' rates isn't a film's selectivity. This method's transition states missed our check against measurements: r²SCAN+rVV10 put 18 of 19, mostly of small molecules on silicon and metals, lower against the gas than experiments do, and was off by 0.38 eV on average (76% of their mean size, or 3.7 decades in a rate at 250 °C), and rev-vdW-DF2 by 0.30 eV (59%). A second check judged r²SCAN+rVV10's mean errors by pass marks that we fixed beforehand. Its measurements are mostly of small molecules, and its desorptions mostly of weakly bound ones, near 200 K. The 55 free-energy barriers to desorption from metals were 22% off, mostly too high, which passes, but is no better than guessing one value for all (rev-vdW-DF2 was 30% off, mostly too low, and misses). Without Au and Ag r²SCAN+rVV10's error is 32%, which would miss. The 31 on bare oxides and graphite were 18% off, which passes (rev-vdW-DF2 was 29% off, and misses). The 20 prefactors of desorption were 1.5 decades off, mostly too high, which only just passes, but is no better than guessing one value for all. The 16 free-energy barriers to a first reaction on metals were 26% off, mostly too low, which misses (rev-vdW-DF2 was 26% off, mostly too low, and misses). The 14 free-energy barriers to a layer's decomposition on metals were 51% off, mostly too high, which misses, and is no better than guessing one value for all (rev-vdW-DF2 was 50% off, and misses). The worst was four times too high, in a perfect layer that left its fragments no free site, and 3 more layers gave no value. The 10 chances that a precursor reacts at a collision were 4.2 decades off, too high in 8, which misses, and is no better than guessing one value for all (rev-vdW-DF2 was 4.0 decades off, too high in 8, and misses). About half of those references are our estimates from the dose that saturates a face, whereas the calculation is for its best site. The 12 chances that H₂ or CH₄ reacts at a collision with a metal were 1.6 decades off, too high in 12, which passes (rev-vdW-DF2 was 1.0 decades off, too high in 10, and passes). The 43 full layers' densities were 27% off, which misses. On metals the outcome was right for 42 of 43 molecules that react on heating, and 18 of 27 that leave whole, which misses. Another 5 of its slowest cases hadn't ended. No rate was checked for a precursor of Mo, Ru or Hf, on a native oxide, or for any precursor on a layer. The SiO₂ slab isn't in its lowest form. The values here count from the slab as it was prepared, unless they say otherwise.", "definitions": "Energies are electronic ones, in eV, with no zero-point term. A binding energy, a top and a reaction energy count from the surface and the molecule apart, and are negative where they lie lower. A reaction's top is its highest saddle, or what stands in for one, and its products may lie higher still. Its barrier is that top above the whole molecule's bound state, as it's given. No barrier was searched between that state and the gas or a path's start, so the desorption barrier is taken as the binding's size. A reaction's values are those of the site where its path was followed, and its product may lie lower at another. A table of the fastest reaction's rates takes each method's own fastest at each temperature. But on a layer each reaction's way in from the gas was followed too, and gives the top where it's the harder step. A layer's loss counts from the intact layer, with any co-reactant apart. It's that of one of the better-held molecules, so a weaker one may go sooner, and the last ones later. A method that has no value for it is given r²SCAN+rVV10's in the fates. Those and the uptakes are a freshly dosed layer's, before any co-reactant. A star marks what is bound to the surface, and ·H a molecule or ligand that has taken up a hydrogen.", "rates": {"about": "Rates are by transition-state theory, from each named method's energies on r²SCAN+rVV10's structures, with a value for each temperature. The spread is the range of the methods' logarithms. rev-vdW-DF2 and optB88-vdW are close kin, so their agreement shows little. Gases are ideal, with their translation, rigid rotation, symmetry number and spin. Calculated vibrations are r²SCAN+rVV10's harmonic ones, of the whole molecule and of the surface's light atoms that it engages. A small imaginary one counts as real, and any under 50 cm⁻¹ is raised to that. Vibrations from the clean face are r²SCAN+rVV10's harmonic ones for the same sort of state without the inhibitor, so they leave out any entropy that crowding takes. Estimated vibrations come from a rule of ours, which turns a gas's rigid motions into soft vibrations and is fitted to calculated ones, so their prefactors are only typical ones. On 919 calculated states, most of them outside that fit, it misses the free energy's thermal part by 12% on average (about 13-fold in a rate at 280 °C), and by far more with bulky ligands, so it's shifted to match a like calculated state where there is one. Every site is taken to cover 0.2 nm², to match the calculated one, to ignore its neighbours and to trap each molecule that strikes it while it's empty. Desorption follows from that by detailed balance. “At once” marks a constant over kT/h, about 10¹³ s⁻¹, where this theory fails and no spread is given. A reaction's rate is how fast an unreacted site is converted for good, if that were its only reaction. A product can fall back until its by-product leaves, or until a further step uses it up, which is assumed to take a second. Only the time that a site spends unreacted is counted, so a rate can exceed that step's. A reaction with no barrier, whose product lies below the bound molecule, is taken straight from the gas, with no wait as that molecule, so its rate is an upper limit. A layer's group that leaves as a molecule counts as lost only once it's in the gas. An H atom that splits off an arriving molecule on a metal is assumed not to return. The rate includes the wait for a molecule, so it can't exceed the collisions, and methods that all reach that limit may still differ on the barrier. Tunnelling, other conformers and a weakly bound molecule's free gliding are left out, so the spread isn't the whole error. These are single steps on an ideal face, and not rates of growth.", "celsius": [250, 400, 550], "pressures_Pa": {"precursor": 10, "inhibitor": 100, "co-reactant": 100}}, "surfaces": {"Mo(110)": {"is": "bare Mo(110)", "work_function_eV": {"r²SCAN+rVV10": 4.74}}, "SiO₂": {"is": "amorphous SiO₂ with 4.1 OH per nm²", "note": "This is one patch of 1.5 nm² of one glass, whose sites differ from each other and from other patches'. It has strained small rings, and hollows about 5 Å deep.", "slab's_band_edges_from_the_vacuum_eV": {"r²SCAN+rVV10": {"highest_filled": -8.15, "lowest_empty": -1.93}, "HSE06-D3(BJ)": {"highest_filled": -9.09, "lowest_empty": -1.75}}}}, "precursor_on_the_clean_surfaces": {"Mo(110)": {"cell": "1.12 nm², 64 atoms before the gas, 3×3 k-points and 540 eV", "doubts": ["Some of these results are doubtful; see the notes after them."], "whole_molecule": {"held_by": "4 bonds between its Mo and the face's Mo, 4 bonds between its O and the face's Mo and 5 bonds between its Cl and the face's Mo", "shortest_distances_Å": {"its Mo to the face's Mo": 2.39, "its O to the face's Mo": 1.91, "its Cl to the face's Mo": 2.51}, "its_most_stretched_bond": "Mo–Cl, by 27%", "bader_charge_of_the_bound_molecule_e": -2.42, "binding_energy_eV": {"r²SCAN+rVV10": -5.06, "rev-vdW-DF2": -4.54, "optB88-vdW": -4.52, "spread": "0.54 eV (11%)"}, "vibrations": "calculated", "desorption": {"log10_prefactor_per_second_at_400_C": 17.6, "log10_rate_constant_per_second": {"r²SCAN+rVV10": [-30.1, -19.5, -12.7], "rev-vdW-DF2": [-25.1, -15.5, -9.5], "optB88-vdW": [-24.9, -15.4, -9.4], "spread": [5.2, 4.1, 3.3]}}}, "fastest_reaction_by_r²SCAN+rVV10_at_400_C": {"equation": "MoO₂Cl₂ → MoO₂Cl* + Cl*", "doubts": ["Some of these results are doubtful; see the notes after them."], "sort": "scission of its Mo–Cl bond", "bader_charge_of_the_gas's_atoms_at_its_end_e": -2.71, "reaction_energy_eV": {"r²SCAN+rVV10": -5.98, "rev-vdW-DF2": -5.35, "optB88-vdW": -5.3, "spread": "0.68 eV (11%)"}, "vibrations": "calculated", "notes_on_the_results": {"doubts": ["No barrier was found on the path to its product, so its rate is an upper limit.", "Its reaction energy is that of a lower form of the product, to which no way was calculated."]}}, "other_reactions": [{"equation": "MoO₂Cl₂ → MoOCl* + O* + Cl*, in which further bonds part too", "doubts": ["Some of these results are doubtful; see the notes after them."], "r²SCAN+rVV10": {"reaction_energy_eV": -6.15}, "notes_on_the_results": {"doubts": ["Another proposed path, which might be lower, came to nothing in DFT.", "One of its bonds parts where no saddle was located, so its saddle is that of another stage.", "Bonds other than its own changed too, and the energies include that."]}}], "notes_on_the_results": {"doubts": ["The bound molecule has a bond far longer than in the gas (Mo–Cl, by 27%), so it's only loosely called whole.", "The single point of the bound molecule has a force of 0.18 eV/Å, where the run that made its structure had 0.02. That run had no spin, and the single point has moments."]}}, "SiO₂": "It isn't given here."}, "inhibitor_on_the_clean_surfaces": {"Mo(110)": {"cell": "1.12 nm², 64 atoms before the gas, 3×3 k-points and 510 eV", "doubts": ["Some of these results are doubtful; see the notes after them."], "whole_molecule": {"held_by": "2 bonds between its N and the face's Mo, 2 bonds between its Si and the face's Mo and 2 bonds between its C and the face's Mo", "shortest_distances_Å": {"its N to the face's Mo": 2.25, "its Si to the face's Mo": 2.76, "its C to the face's Mo": 2.63}, "its_most_stretched_bond": "Si–N, by 16%", "bader_charge_of_the_bound_molecule_e": -0.75, "binding_energy_eV": {"r²SCAN+rVV10": -1.84, "rev-vdW-DF2": -1.55, "optB88-vdW": -1.46, "spread": "0.38 eV (21%)"}, "vibrations": "calculated", "desorption": {"log10_prefactor_per_second_at_400_C": 21.1, "log10_rate_constant_per_second": {"r²SCAN+rVV10": [3.5, 7.4, 9.9], "rev-vdW-DF2": [6.2, 9.6, 11.7], "optB88-vdW": [7.1, 10.3, 12.2], "spread": [3.6, 2.9, 2.3]}}}, "fastest_reaction_by_r²SCAN+rVV10_at_400_C": {"equation": "SiMe₂(NMe₂)₂ → C₆H₁₇N₂Si* + H*, by C–H scission", "doubts": ["Some of these results are doubtful; see the notes after them."], "sort": "scission of one of its C–H bonds", "lengths_at_its_top_Å": {"C–H, parting": 1.44}, "bader_charge_of_the_gas's_atoms_at_its_end_e": -1.15, "reaction_energy_eV": {"r²SCAN+rVV10": -2.79, "rev-vdW-DF2": -2.43, "optB88-vdW": -2.37, "spread": "0.42 eV (15%)"}, "vibrations": "calculated and estimated", "log10_prefactor_per_second_at_400_C": 13.3, "notes_on_the_results": {"doubts": ["Its reaction energy is that of a lower form of the product, to which no way was calculated."]}}, "other_reactions": [{"equation": "SiMe₂(NMe₂)₂ → SiMe₂(NMe₂)* + NMe₂*", "doubts": ["Some of these results are doubtful; see the notes after them."], "r²SCAN+rVV10": {"reaction_energy_eV": -2.49}, "notes_on_the_results": {"doubts": ["At 400 °C its product mostly falls back.", "On its path the molecule comes near its periodic image, so the values include that contact."]}}], "notes_on_the_results": {"doubts": ["The bound molecule comes within 3.0 Å of its periodic image, so its energy includes that contact."]}}, "SiO₂": {"cell": "1.45 nm², 101 atoms before the gas, 1×1 k-points and 540 eV", "whole_molecule": {"held_by": "2 hydrogen bonds between its N and the face's H", "shortest_distances_Å": {"its N to the face's H": 1.6}, "bader_charge_of_the_bound_molecule_e": 0.17, "binding_energy_eV": {"r²SCAN+rVV10": -1.3, "rev-vdW-DF2": -1.23, "optB88-vdW": -1.45, "HSE06-D3(BJ)": -1.28, "ωB97M-V": -1.21, "spread": "0.24 eV (18%)"}, "vibrations": "calculated", "desorption": {"log10_prefactor_per_second_at_400_C": 20.0, "log10_rate_constant_per_second": {"r²SCAN+rVV10": [8.5, 11.1, 12.7], "rev-vdW-DF2": [9.1, 11.5, 13.1], "optB88-vdW": [7.0, 9.9, 11.8], "HSE06-D3(BJ)": [8.6, 11.2, 12.8], "ωB97M-V": [9.3, 11.7, 13.2], "spread": [2.3, 1.8, 1.4]}}}, "fastest_reaction_by_r²SCAN+rVV10_at_400_C": {"equation": "O–H* + SiMe₂(NMe₂)₂ → O–SiMe₂(NMe₂)* + HNMe₂", "sort": "exchange of its NMe₂ with the face's O–H", "lengths_at_its_top_Å": {"O–H, parting": 1.95, "H–N, forming": 1.02, "Si–O, forming": 2.2}, "desorption_barrier_of_the_by_product_eV": {"r²SCAN+rVV10": 0.41, "rev-vdW-DF2": 0.37, "optB88-vdW": 0.54, "HSE06-D3(BJ)": 0.41, "ωB97M-V": 0.45, "spread": "0.17 eV (41%)"}, "vibrations": "calculated", "log10_prefactor_per_second_at_400_C": 11.3}}}, "inhibitor_layers": {"Mo(110)": {"form": "a layer of SiC₆H₁₇N₂ from SiMe₂(NMe₂)₂, held by C–Mo and N–Mo bonds (SiMe₂(NMe₂)₂ → SiC₆H₁₇N₂* + ½ H₂)", "doubts": ["Some of these results are doubtful; see the notes after them."], "molecules_in_the_cell": 3, "molecules_per_nm2": 2.0, "height_Å": 5.6, "bonds_to_the_face": {"C–Mo": {"for_each_molecule": 2.3, "mean_Å": 2.39}, "N–Mo": {"for_each_molecule": 1.7, "mean_Å": 2.5}}, "share_of_the_face_hidden_from_above": 0.94, "widest_opening_from_above_Å": 1.3, "widest_opening_with_one_missing_Å": 5.2, "energy_of_adding_the_first_eV": {"r²SCAN+rVV10": -2.08, "rev-vdW-DF2": -1.85, "optB88-vdW": -1.8, "spread": "0.28 eV (13%)"}, "loss_by_heat": {"equation": "C₆H₁₇N₂Si* → CH₂* + C₅H₁₅N₂Si*", "doubts": ["Only the scission of one of each molecule's Si–C bonds was searched. Its other bonds may part far sooner.", "Some of these results are doubtful; see the notes after them."], "reaction_energy_eV": {"r²SCAN+rVV10": -0.36, "rev-vdW-DF2": -0.3, "optB88-vdW": -0.18, "spread": "0.18 eV (50%)"}, "vibrations": "calculated and estimated", "log10_rate_of_crossing_its_top_per_molecule_per_second": {"r²SCAN+rVV10": [10.7, 11.2, 11.5], "rev-vdW-DF2": [11.1, 11.5, 11.7], "optB88-vdW": [10.3, 10.9, 11.2], "spread": [0.8, 0.6, 0.5]}, "notes_on_the_results": {"doubts": ["By r²SCAN+rVV10 at 400 °C its product mostly falls back, so its rate of crossing is an upper limit on its decomposing by this path.", "In C₆H₁₇N₂Si* → CH₂* + C₅H₁₅N₂Si* nothing was followed to the gas. Its products lie where the path ended, which may be far above their lowest places. So the molecule may decompose nearly as fast as it crosses that top."]}}, "notes_on_the_results": {"doubts": ["The program warned of the cell with 4 molecules (density in vacuum)."]}}, "SiO₂": {"form": "a layer of SiC₄H₁₂N from SiMe₂(NMe₂)₂, held by Si–O bonds, in place of some of the face's H (SiMe₂(NMe₂)₂ + H* → SiC₄H₁₂N* + C₂H₇N)", "molecules_in_the_cell": 3, "molecules_per_nm2": 2.1, "height_Å": 3.8, "bonds_to_the_face": {"Si–O": {"for_each_molecule": 1.0, "mean_Å": 1.68}}, "share_of_the_face_hidden_from_above": 0.74, "widest_opening_from_above_Å": 4.0, "widest_opening_with_one_missing_Å": 6.1, "face's_protons_left_in_the_cell": {"O–H": 3}, "energy_of_adding_the_first_eV": {"r²SCAN+rVV10": -1.47, "rev-vdW-DF2": -1.4, "optB88-vdW": -1.56, "HSE06-D3(BJ)": -1.49, "ωB97M-V": -1.41, "spread": "0.16 eV (11%)"}, "loss_by_heat": {"equation": "C₄H₁₂NOSi* + H* → C₄H₁₃NOSi", "doubts": ["Some of these results are doubtful; see the notes after them."], "reaction_energy_with_the_by_product_in_the_gas_eV": {"r²SCAN+rVV10": 2.52, "rev-vdW-DF2": 2.26, "optB88-vdW": 2.59, "HSE06-D3(BJ)": 2.54, "ωB97M-V": 2.56, "spread": "0.33 eV (13%)"}, "vibrations": "calculated", "log10_rate_per_molecule_per_second": {"r²SCAN+rVV10": [-6.6, -2.2, 0.6], "rev-vdW-DF2": [-4.9, -0.9, 1.7], "optB88-vdW": [-5.7, -1.5, 1.2], "HSE06-D3(BJ)": [-6.3, -2.0, 0.8], "ωB97M-V": [-6.3, -1.9, 0.8], "spread": [1.7, 1.3, 1.1]}, "notes_on_the_results": {"doubts": ["Another proposed path, which might be lower, came to nothing in DFT.", "A path with a saddle 0.22 eV lower was passed over, for its poorer product or its other stages.", "The layer is crowded, in that its weakest molecule gains 0.5 eV less than a lone one in r²SCAN+rVV10. Any one molecule's loss can relieve that, so a fast loss may only thin the layer."]}}, "loss_by_H₂": {"equation": "C₄H₁₂NSi* + H₂ → C₄H₁₃NSi + H*", "doubts": ["Some of these results are doubtful; see the notes after them."], "reaction_energy_with_the_by_product_in_the_gas_eV": {"r²SCAN+rVV10": 1.38, "rev-vdW-DF2": 1.21, "optB88-vdW": 1.52, "HSE06-D3(BJ)": 1.34, "ωB97M-V": 1.49, "spread": "0.31 eV (22%)"}, "vibrations": "calculated", "log10_rate_per_molecule_per_second": {"r²SCAN+rVV10": [-21.8, -16.1, -12.6], "rev-vdW-DF2": [-20.7, -15.3, -11.9], "optB88-vdW": [-21.9, -16.3, -12.7], "HSE06-D3(BJ)": [-21.4, -15.9, -12.3], "ωB97M-V": [-23.6, -17.5, -13.7], "spread": [2.9, 2.2, 1.8]}, "notes_on_the_results": {"doubts": ["The layer is crowded, in that its weakest molecule gains 0.5 eV less than a lone one in r²SCAN+rVV10. Any one molecule's loss can relieve that, so a fast loss may only thin the layer."]}}}}, "precursor_on_a_full_layer": {"Mo(110)": {"note": "These take the layer as given, though r²SCAN+rVV10 doesn't show it to stay at 250 or 400 or 550 °C.", "cell": "1.54 nm², with 166 atoms in the slab and its layer, 2×2 k-points and a cutoff of 540 eV", "doubts": ["Some of these results are doubtful; see the notes after them."], "not_searched": ["No further reaction was searched, since in the learned potential the precursor reacts freely with the face itself."], "whole_molecule": {"held_by": "the charge that it has traded with the surface, with no bond or hydrogen bond, going by distances", "shortest_distances_Å": {"its Mo to an inhibitor's H": 2.86}, "height_of_its_Mo_above_the_undisturbed_layer's_highest_heavy_atom_Å": 0.4, "bader_charge_of_the_bound_molecule_e": -0.83, "binding_energy_eV": {"r²SCAN+rVV10": -1.45, "rev-vdW-DF2": -1.16, "optB88-vdW": -1.39, "spread": "0.29 eV (20%)"}, "vibrations": "estimated", "desorption": {"log10_prefactor_per_second_at_400_C": 16.4, "log10_rate_constant_per_second": {"r²SCAN+rVV10": [3.8, 6.7, 8.4], "rev-vdW-DF2": [6.6, 8.8, 10.2], "optB88-vdW": [4.4, 7.1, 8.8], "spread": [2.8, 2.1, 1.8]}}}, "notes_on_the_results": {"doubts": ["The bound precursor is partly or wholly an ion, with no bond to the face or the layer. Such ions repel, so this binding holds only for about one to a cell, and doesn't show that they would fill the sites. No hybrid checked that transfer of charge, which semilocal functionals tend to overstate."]}}, "SiO₂": {"note": "These take the layer as given, though r²SCAN+rVV10 doesn't show it to stay at 550 °C.", "cell": "1.45 nm², with 152 atoms in the slab and its layer, 1×1 k-points and a cutoff of 540 eV", "whole_molecule": {"held_by": "bonding of its Mo to an inhibitor's N", "shortest_distances_Å": {"its Mo to an inhibitor's N": 2.38}, "height_of_its_Mo_above_the_undisturbed_layer's_highest_heavy_atom_Å": 2.0, "bader_charge_of_the_bound_molecule_e": -0.19, "binding_energy_eV": {"r²SCAN+rVV10": -0.91, "rev-vdW-DF2": -0.75, "optB88-vdW": -0.88, "HSE06-D3(BJ)": -0.84, "spread": "0.16 eV (18%)"}, "vibrations": "estimated", "desorption": {"log10_prefactor_per_second_at_400_C": 17.5, "log10_rate_constant_per_second": {"r²SCAN+rVV10": [9.2, 11.1, 12.3], "rev-vdW-DF2": [10.8, 12.3, "at once"], "optB88-vdW": [9.5, 11.3, 12.4], "HSE06-D3(BJ)": [9.9, 11.6, 12.7], "spread": [1.6, 1.2, null]}}}, "fastest_reaction_by_r²SCAN+rVV10_at_400_C": {"equation": "O–H* + MoO₂Cl₂ → O–MoO₂Cl* + HCl", "sort": "exchange of its Cl with the face's O–H", "lengths_at_its_top_Å": {"O–H, parting": 1.34, "H–Cl, forming": 1.44, "Mo–O, forming": 2.03}, "reaction_energy_with_the_by_product_in_the_gas_eV": {"r²SCAN+rVV10": 0.03, "rev-vdW-DF2": 0.15, "optB88-vdW": 0.01, "HSE06-D3(BJ)": 0.01, "spread": "0.14 eV"}, "desorption_barrier_of_the_by_product_eV": {"r²SCAN+rVV10": 0.3, "rev-vdW-DF2": 0.2, "optB88-vdW": 0.29, "HSE06-D3(BJ)": 0.2, "spread": "0.10 eV (33%)"}, "vibrations": "calculated and estimated", "log10_prefactor_per_second_at_400_C": 13.2}, "other_reactions": [{"equation": "O–[C₄H₁₂NSi]* + MoO₂Cl₂ → O–MoOCl₂(O[C₄H₁₂NSi])*, where the inhibitor's group is in square brackets", "r²SCAN+rVV10": {"reaction_energy_eV": -0.35}, "notes_on_the_results": {"doubts": ["At 400 °C its product mostly falls back."]}}]}}, "precursor_on_a_layer_with_one_molecule_missing": {"Mo(110)": {"note": "These take the layer as given, though r²SCAN+rVV10 doesn't show it to stay at 250 or 400 or 550 °C.", "cell": "1.54 nm², with 140 atoms in the slab and its layer, 2×2 k-points and a cutoff of 540 eV", "not_searched": ["No further reaction was searched, since in the learned potential the precursor reacts freely with the face itself."], "whole_molecule": "No adsorbed state in which it stays whole is given.", "fastest_reaction_by_r²SCAN+rVV10_at_400_C": {"equation": "MoO₂Cl₂ → MoO₂Cl* + Cl*", "doubts": ["Some of these results are doubtful; see the notes after them."], "sort": "scission of its Mo–Cl bond", "reaction_energy_eV": {"r²SCAN+rVV10": -5.49, "rev-vdW-DF2": -4.95, "optB88-vdW": -5.02, "spread": "0.54 eV (10%)"}, "vibrations": "from the clean face", "notes_on_the_results": {"doubts": ["No barrier was found on the path to its product, so its rate is an upper limit.", "That nothing hinders its way from the gas is the learned potential's finding alone."]}}, "other_reactions": [{"equation": "MoO₂Cl₂ → its products* (Mo–Cl parted)", "doubts": ["Some of these results are doubtful; see the notes after them."], "r²SCAN+rVV10": {"reaction_energy_eV": -5.82}, "notes_on_the_results": {"doubts": ["No barrier was found.", "That nothing hinders its way from the gas is the learned potential's finding alone."]}}], "notes_on_the_results": {"doubts": ["No sound bound state of the whole precursor was found, but a pose reacted as DFT relaxed it."]}}, "SiO₂": {"note": "These take the layer as given, though r²SCAN+rVV10 doesn't show it to stay at 550 °C.", "cell": "1.45 nm², with 135 atoms in the slab and its layer, 1×1 k-points and a cutoff of 540 eV", "doubts": ["Some of these results are doubtful; see the notes after them."], "whole_molecule": {"held_by": "bonding of its Mo to an inhibitor's N", "shortest_distances_Å": {"its Mo to an inhibitor's N": 2.38}, "height_of_its_Mo_above_the_undisturbed_layer's_highest_heavy_atom_Å": 1.6, "bader_charge_of_the_bound_molecule_e": -0.19, "binding_energy_eV": {"r²SCAN+rVV10": -0.7, "rev-vdW-DF2": -0.56, "optB88-vdW": -0.7, "HSE06-D3(BJ)": -0.7, "spread": "0.14 eV (20%)"}, "vibrations": "estimated", "desorption": {"log10_prefactor_per_second_at_400_C": 17.9, "log10_rate_constant_per_second": {"r²SCAN+rVV10": [11.1, 12.7, "at once"], "rev-vdW-DF2": [12.5, "at once", "at once"], "optB88-vdW": [11.2, 12.7, "at once"], "HSE06-D3(BJ)": [11.2, 12.7, "at once"], "spread": [1.4, null, null]}}}, "fastest_reaction_by_r²SCAN+rVV10_at_400_C": {"equation": "O–H* + MoO₂Cl₂ → O–MoO₂Cl* + HCl", "doubts": ["Its way in between the inhibitors wasn't followed all the way from the gas, and may have a higher point.", "Some of these results are doubtful; see the notes after them."], "sort": "exchange of its Cl with the face's O–H", "lengths_at_its_top_Å": {"O–H, parting": 1.22, "H–Cl, forming": 1.53, "Mo–O, forming": 2.04}, "reaction_energy_with_the_by_product_in_the_gas_eV": {"r²SCAN+rVV10": 0.27, "rev-vdW-DF2": 0.38, "optB88-vdW": 0.24, "HSE06-D3(BJ)": 0.2, "spread": "0.18 eV (67%)"}, "desorption_barrier_of_the_by_product_eV": {"r²SCAN+rVV10": 0.37, "rev-vdW-DF2": 0.28, "optB88-vdW": 0.35, "HSE06-D3(BJ)": 0.27, "spread": "0.10 eV (27%)"}, "vibrations": "calculated and estimated", "log10_prefactor_per_second_at_400_C": 13.2, "notes_on_the_results": {"doubts": ["Its saddle wasn't followed down to the reactants and the products.", "The search met a form of the layer that lies 0.30 eV below the one that it was given, and its energies count from that."]}}, "other_reactions": [{"equation": "O–H* + MoO₂Cl₂ → O–MoO₂Cl* + HCl, at another place", "doubts": ["Some of these results are doubtful; see the notes after them."], "r²SCAN+rVV10": {"reaction_energy_with_the_by_product_in_the_gas_eV": 0.26}, "notes_on_the_results": {"doubts": ["The search met a form of the layer that lies 0.30 eV below the one that it was given, and its energies count from that.", "Other bonds changed too, or an inhibitor was pushed up, and the energies include that."]}}], "notes_on_the_results": {"doubts": ["The search met a form of the layer that lies 0.30 eV below the one that it was given, and its energies count from that.", "The precursor binds less strongly here than on the full layer. That layer's pose was tried here too, less the missing molecule, and did worse than there.", "D3's coefficients for Mo switch near these structures, by a step of about 0.09 eV for each such atom, so HSE06-D3(BJ)'s values are less sure."]}}}, "comparison": {"about": "These are calculated steps on ideal slabs, and no forecast of whether or where a film grows, even where the methods agree. A rule that we built on such steps called 22 of 50 published cases of selective deposition rightly (44%), where always saying “no selectivity” gets 25. What follows comes from the same states as the rates above. The precursor's uptake is how often an empty site gains it for at least a second. Where the bound molecule stays that long, every collision is assumed to count, less any that a calculated saddle before that state turns back. Otherwise it's the collisions times the chance of its likeliest reaction that leaves its central atom there. It has a range where a product can fall back or carry that atom off, or where the whole molecule, if it ignored its neighbours, would fill most sites but leaves within a second, as the further step that uses that state up takes a second or no time. Where r²SCAN+rVV10 has a by-product leave within that second, its calculated exit is the further step, and gives no range. By our own criterion the inhibitor stays where a lone molecule takes the layer's form within 100 s at 100 Pa, and then can't return to the gas within a second. A form that loses an H to a metal, or an acidic one to a bare metallic nitride's N or a metal's adsorbed O (whose hop to the metal is assumed), stays instead unless it's over 0.2 eV uphill in free energy, with that H adsorbed or gone as H₂ at 0.1 Pa, and always where we lack the H's energy. The layer is then taken to be complete, unless heat removes one of its molecules, or takes one over the top of a scission on a metal (other than a β hydrogen's), within a second, which may only thin it, and the precursor then has no rate. Nor has it where a form that wouldn't last crosses such a top, or loses one of two fragments other than H, sooner than it returns to the gas. Otherwise, where no form stays the surface is taken to be clean, though a few molecules may still break there, and where only another form does, whose layer wasn't calculated, the precursor has no rate. A layer is full by our own cut-off on what a further molecule gains, and a missing molecule's site is as it was before the inhibitor came. Further bonds, cross-links and reactions of a molecule's leftover ligands are left out, and only a few sorts of loss were searched. A form that has given off a by-product is assumed not to return, though on a hydroxylated oxide it might, by taking a neighbouring OH's proton.", "the_inhibitor's_fate": {"Mo(110)": {"note": "These leave out a possible way of decomposing, which wasn't searched.", "r²SCAN+rVV10": ["thins or decomposes", "thins or decomposes", "thins or decomposes"], "rev-vdW-DF2": ["thins or decomposes", "thins or decomposes", "thins or decomposes"], "optB88-vdW": ["thins or decomposes", "thins or decomposes", "thins or decomposes"]}, "SiO₂": {"r²SCAN+rVV10": ["stays", "stays", "thins or decomposes"], "rev-vdW-DF2": ["stays", "stays", "thins or decomposes"], "optB88-vdW": ["stays", "stays", "thins or decomposes"], "HSE06-D3(BJ)": ["stays", "stays", "thins or decomposes"], "ωB97M-V": ["stays", "stays", "thins or decomposes"]}}, "at_400_C": {"the inhibitor": "By r²SCAN+rVV10, on Mo(110) the inhibitor thins or decomposes, and on SiO₂ it stays. On Mo(110) heat breaks up a better-held molecule of the layer in very roughly 10^-11 s (C₆H₁₇N₂Si* → CH₂* + C₅H₁₅N₂Si*, -0.4 eV), though its fragments may rejoin. What that leaves can differ from the calculated gap. On SiO₂ heat removes a better-held molecule of the layer in very roughly 10^2 s (C₄H₁₂NOSi* + H* → C₄H₁₃NOSi, +2.5 eV), which may only thin it, as it's crowded. What that leaves can differ from the calculated gap. On SiO₂ one more molecule would still lower the free energy, by up to 0.5 eV, so a real layer may be denser, and may block better. On SiO₂ each of its molecules keeps a reactive group on its Si, whose further reactions are left out."}}, "run_times": {"about": "Measured hours of all the calculations that this pair draws on, most of which other records share. A card is a GPU.", "programs": ["dft", "dft", "PET-MAD-S 1.6.0", "simple-dftd3 1.7"], "r²SCAN+rVV10": {"core_hours": 1166.57, "card_hours": 1.32}, "rev-vdW-DF2": {"core_hours": 104.8}, "optB88-vdW": {"core_hours": 100.01}, "HSE06-D3(BJ)": {"core_hours": 17.52, "card_hours": 0.16}, "ωB97M-V": {"core_hours": 26.1, "card_hours": 0.1}, "searches, and other runs": {"core_hours": 483.49, "card_hours": 0.17}}}